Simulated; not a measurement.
{"formula": "H2SeO4", "space_group": "P2_12_12_1", "property": "band gap under pressure", "method": {"name": "r²SCAN+rVV10, from cells of slightly less and more volume with the shape and atoms relaxed, at 0 K", "program": "dft", "known_error": "In our tests of r²SCAN on nine mostly stiff crystals without moments, the gap's dE/d ln V was on average 1.0 eV from the measured one and its dE/dP 7 meV per GPa, though a soft crystal's error per GPa can be many times that."}, "notes": ["Its molecules, chains or layers are only weakly bound to one another, so the modulus, and any slope per GPa, is rough.", "The remaining notes are on the crystal's structure and ground state.", "In a crystal of molecules, the gap in r²SCAN+rVV10 was typically 35 to 45% narrower than by G₀W₀ in our tests."], "caution": "Some of these results are doubtful; see the notes after them.", "structure": {"cell": {"a": 4.568, "b": 8.078, "c": 8.208}, "sites": [["H", "4a", 0.1996, 0.2264, 0.2033], ["H", "4a", 0.2458, 0.5432, 0.0004], ["Se", "4a", 0.1896, 0.9597, 0.1193], ["O", "4a", 0.0344, 0.8748, 0.2746], ["O", "4a", 0.0476, 0.1428, 0.5349], ["O", "4a", 0.0664, 0.5209, 0.5191], ["O", "4a", 0.15, 0.8576, 0.6692]], "relaxed_in": "r²SCAN+rVV10", "starting_structure": "a measured one from the Crystallography Open Database"}, "values": {"gap_slope_with_pressure_meV_per_GPa": -15.1, "gap_slope_with_log_volume_eV": 0.3, "least_direct_gap_slope_with_log_volume_eV": 0.15, "hydrostatic_bulk_modulus_GPa": 19.7}, "ground_state": {"method": "r²SCAN+rVV10", "program": "dft", "energy_above_hull_meV_per_atom": 19, "band_gap_eV": 4.32, "magnetic_order": "none"}, "notes_on_the_results": {"notes": ["With 2% less and more volume (steps of 0.02 in ln V), and the shape and atoms relaxed, the pressure changes by +0.42 and −0.36 GPa, which is a bulk modulus of 19.7 GPa. Each 1% of volume changes a by 0.19%, b by 0.28% and c by 0.52%.", "The r²SCAN+rVV10 gap changes by −5 meV when squeezed and by +7 meV when stretched, so dE/d ln V is 0.30 eV and dE/dP is −15.1 meV per GPa.", "The least direct gap changes by −2 meV when squeezed and by +4 meV when stretched, so its dE/d ln V is 0.15 eV and its dE/dP is −7.8 meV per GPa.", "A slope of under 1 eV in the volume is within the method's error, so even its sign is unsure.", "The remaining notes are on the crystal's structure and ground state.", "Its volume ends 6% smaller than in the measured structure from which it began. The calculation leaves out thermal and zero-point expansion."]}, "run_times": {"this_property": ["r²SCAN+rVV10 relaxation in a fixed cell, 6 runs (28 atoms, 128 k-points): from 17 s (1 step) to 45 s (8 steps) on 16 vCPUs, summing to 2.9 min.", "r²SCAN+rVV10 single point with band energies, 3 runs (28 atoms, 45 k-points): from 10 s (bands at 48 k-points) to 17 s (bands at 46 k-points) on 16 vCPUs, summing to 37 s.", "Together these used 57 vCPU-minutes."]}}